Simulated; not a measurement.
{"formula": "La4Ni3O10", "space_group": "Cmce", "property": "vacancy", "of": {"defect": "Ni vacancy", "site": ["Ni", "8f", 0, 0.1388, 0.9979], "charge": 0}, "method": {"name": "r²SCAN+U (U = 2.4 eV on Ni) supercell, relaxed in a fixed cell", "program": "dft", "known_error": ""}, "notes": ["It is in a ferromagnetic supercell of 136 atoms that repeats every 11.0 Å.", "No start put an electron or a hole on a chosen atom, so a lower state in which one is trapped may have been missed.", "With a U, the energy of elemental Ni has a shift that is fitted to measured formation enthalpies.", "In the compound the chemical potential of Ni is at most its element's, and wherever it is lower, the vacancy costs less by as much.", "An element's sites are numbered in the order in which the structure lists them.", "The remaining notes are on the crystal's structure and ground state.", "r²SCAN+U can choose the wrong magnetic order, or give one to a crystal that really has none."], "caution": "The crystal's structure or ground state is in some doubt; see the notes after the results.", "structure": {"cell": {"a": 5.423, "b": 27.914, "c": 5.519}, "sites": [["La", "8f", 0, 0.0678, 0.4983], ["La", "8f", 0, 0.1989, 0.4891], ["Ni", "4a", 0, 0, 0], ["Ni", "8f", 0, 0.1388, 0.9979], ["O", "8e", 0.25, 0.0101, 0.25], ["O", "8e", 0.25, 0.1323, 0.25], ["O", "8e", 0.25, 0.3533, 0.25], ["O", "8f", 0, 0.0675, 0.9359], ["O", "8f", 0, 0.2165, 0.0443]], "relaxed_in": "r²SCAN+U (U = 2.4 eV on Ni)", "starting_structure": "a measured one from the Crystallography Open Database"}, "values": {"formation_energy_with_its_atom_put_in_its_element_eV": 2.85, "the_same_with_no_atom_moved_eV": 4.46, "element_as": "Ni's fitted energy", "change_of_net_moment_muB": -4.0}, "ground_state": {"method": "r²SCAN+U", "program": "dft", "energy_above_hull_meV_per_atom": 0, "magnetic_order": "ferromagnetic", "kind_of_order_is_decided_in_this_method": false}, "notes_on_the_results": {"notes": ["Of the sites that DFT relaxed, the cheapest is Ni2.", "Relaxing moves the nearest atoms: 6 O by 0.10 Å outwards on average. The distances that shorten by 0.4 Å or more, to under 3.6 Å, are 8 O–O from 3.91 to 3.47 Å.", "The vacancy is set against the supercell relaxed without it, which lies 0.06 eV under the undistorted crystal. A learned potential (PET-OMat) finds the crystal itself ready to distort, as DFT does, so DFT started from the undistorted crystal. Other minima weren't looked for, and one may be lower. Also relaxed: Ni1, 0.66 eV higher (its largest move is O's 0.28 Å). That comparison is only on the relaxation's coarser k-points.", "The remaining notes are on the crystal's structure and ground state.", "The magnetic order is undecided, since the lowest states are too close to rank with confidence.", "The crystal comes out as a metal with its U, which suits insulators: a U favours moments, and an order of charges or orbitals that would open a gap can be missed."]}, "run_times": {"this_property": ["Choice of a supercell: 1 s on 16 vCPUs (AMD EPYC).", "The learned potential PET-OMat, relaxations of a supercell with a vacancy (135 atoms, 2 defect positions): 86 s on 16 vCPUs (AMD EPYC).", "r²SCAN+U relaxation in a fixed cell, 3 runs (12 k-points, spin-polarised): from 7.7 min to 12 min (both of those: 135 atoms, 7 steps) on 16 vCPUs (AMD EPYC), summing to 28 min.", "r²SCAN+U single point, 3 runs (spin-polarised): from 32 s (34 atoms, 48 k-points) to 7.5 min (34 atoms, 400 k-points) on 16 vCPUs (AMD EPYC), summing to 13 min.", "r²SCAN+U single point, 2 runs (100 k-points, spin-polarised): 36 min (136 atoms) and 39 min (135 atoms) on 32 vCPUs (Intel Xeon).", "Together these used 51 vCPU-hours.", "Its runs, timed or not, include those on the perfect crystal, but not any shared ones behind its element's energy."]}}